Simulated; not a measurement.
{"formula": "MoO2", "space_group": "Fm-3m", "property": "refractive index and optical absorption", "method": {"name": "r²SCAN+U by independent particles, moved to HSE06's gap, without excitons, local fields, phonons or spin–orbit coupling", "program": "dft", "known_error": "We have no test on magnets, and in our tests on 54 other crystals with direct gaps over 1.2 eV, it missed the refractive index measured below the gap by 3% on average."}, "notes": ["Those differ slightly, which adds to the error of any difference between the runs, and can by itself fail a check.", "In a magnet one shift for all transitions is crude, and those within an ion's own shell, which colour many such crystals, are missing.", "The onsets share the error of HSE06's gap. In our one test on a magnet of a 4d or 5d metal HSE06's gap was about 2 eV wider than the measured one, and in 44 magnetic insulators of 3d metals it missed by 0.7 eV on average.", "Coordinates of k are in the reciprocal axes of the conventional cell.", "The remaining notes are on the crystal's structure and ground state.", "The gap in r²SCAN+U may be too narrow, but a U on Mo or W can also open a gap in a crystal that is really a metal.", "r²SCAN+U can choose the wrong magnetic order, or give one to a crystal that really has none."], "caution": "Some of these results are doubtful; see the notes after them.", "structure": {"cell": {"a": 4.938}, "sites": [["Mo", "4a", 0, 0, 0], ["O", "8c", 0.25, 0.25, 0.25]], "relaxed_in": "r²SCAN+U (U = 2.7 eV on Mo)", "starting_structure": "a calculated one from the Alexandria database"}, "values": {"refractive_index_at_long_wavelengths": 2.6, "electronic_permittivity": 6.75, "refractive_index_at_589_nm": 2.72, "abbe_number": 18, "onset_of_direct_absorption_at_1_per_μm_eV": 3.59, "onset_above_band_gap_eV": 0.98, "onset_of_direct_absorption_at_10_per_μm_eV": 3.78, "direct_absorption_at_589_nm_per_μm": 0, "efficiency_of_an_ideal_solar_cell_0.5_μm_thick_by_direct_absorption_percent": 0.6}, "ground_state": {"method": "r²SCAN+U", "program": "dft", "energy_above_hull_meV_per_atom": 0, "magnetic_order": "ferromagnetic"}, "notes_on_the_results": {"notes": ["Every transition is moved up by 0.28 eV, which makes the least direct gap 3.59 eV, as in HSE06. The band gap in HSE06 is 2.62 eV, and without a phonon or the flip of a spin nothing is absorbed between the two.", "The transition across r²SCAN+U's least direct gap, at a point near k = (1, 0.33, 0), is weak: its Kane energy 2|p|²/m is 0.74 eV, as a mean over polarisations. The first transition at that point whose mean Kane energy is 1 eV or more lies 0.71 eV higher.", "Up to 11 eV, the mean ε₂, smoothed, has peaks of 3.6 at 4.0 eV and 12 at 6.3 eV.", "Sunlight (AM1.5G) offers 4.9 mA/cm² above the band gap of 2.62 eV, of which a film 500 nm thick on a mirror, with no reflection at its front, absorbs 0.3 by direct transitions. With only the radiative loss of a perfect absorber with that gap, a film's efficiency would be 0.6%.", "HSE06 can hold up moments and open a false gap in a compound of a 4d or 5d metal that is really a metal, as many ruthenates and molybdates are.", "The remaining notes are on the crystal's structure and ground state.", "A U works against bonds between atoms of Mo or W, and favours moments in their place: in our tests with r²SCAN, it removed the pairs of MoO₂'s measured structure, and took the real La₂Mo₂O₇ from 9 to 67 meV per atom above the hull. Here such atoms have moments and lie near enough to bond, so those moments, the structure and any gap may be false, and the crystal may seem more stable than it is."]}, "run_times": {"this_property": ["HSE06 single point with band energies (3 atoms, 6×6×6 k-mesh, bands at 4 k-points, spin-polarised): 7 s on 16 vCPUs (AMD EPYC).", "PBEsol+U single point, 2 runs (3 atoms, 5×5×5 k-mesh, spin-polarised): 4 to 5 s each on 4 vCPUs (AMD EPYC).", "PBEsol+U search for the lowest filling of the orbitals (3 atoms, 5×5×5 k-mesh, spin-polarised, light settings): 2 s on 4 vCPUs (AMD EPYC).", "HSE06 single point with band energies (3 atoms, 6×6×6 k-mesh, bands at 4 k-points, spin-polarised): 15 s on 16 vCPUs (AMD EPYC).", "r²SCAN+U single point with independent-particle optics, 2 runs (3 atoms, 12×12×12 k-mesh, spin-polarised): 7 s (1 k-point for the optics, 11 empty bands) and 38 s (14 empty bands) on 4 vCPUs (AMD EPYC).", "Together these used 9.6 vCPU-minutes."]}}